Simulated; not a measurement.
{"formula": "RuPd2Pt2", "space_group": "R-3m", "property": "optical response and colour of a metal", "method": {"name": "r²SCAN", "program": "dft", "known_error": "In our tests on 21 metals, its reflectance near 633 nm missed the measured one by 4 percentage points in the median, but by 19 to 28 in copper, TiN and AuAl₂, and in an earlier test by 38 in VN."}, "notes": ["The spectrum is that of independent particles, without local fields or spin–orbit coupling. The free electrons' damping isn't calculated, but taken as 0.1 eV. The transitions between bands are smeared by 0.1 eV, and their lifetimes, which would smooth peaks and dips, are left out.", "A reflectance is a flat surface's at normal incidence, and the colour is that of its mirror reflection in daylight. They and ε are means over polarisations. The film is free-standing and has that mean ε, and the sunlight is AM1.5G. The sphere is far smaller than the wavelength, and a value for a range is a mean over photon energy.", "The lowest plasmon is taken as the first energy at which ε₁ rises through zero with an ε₂ under 2, or under 5 if that zero is sharp."], "values": {"unscreened_plasma_energy_of_free_electrons_eV": 6.24, "least_unscreened_plasma_energy_over_polarisations_eV": 5.08, "polarisation_of_plasmon_and_onset": "across c", "lowest_plasmon_eV": null, "interband_onset_eV": null, "reflectance_percent": {"450 nm": 72, "550 nm": 75, "633 nm": 79, "650 nm": 79}, "permittivity_at_633_nm": {"ε1": -26, "ε2": 24}, "interband_ε2": {"0.5 eV": 191, "0.75 eV": 143, "1 eV": 80, "1.25 eV": 53, "1.5 eV": 39, "2 eV": 23, "3 eV": 13, "5 eV": 5.0}, "plasmonic_quality_−ε1/ε2_at_633_nm": 1.1, "colour_CIELAB": {"L*": 90, "a*": 1, "b*": 2, "C*": 3}, "sunlight_absorbed_by_an_opaque_piece_percent": 20, "daylight_through_a_10_nm_film_percent": 15, "width_of_hyperbolic_range_eV": 0.0, "absorption_of_a_small_sphere_in_water_um2_per_um3": {"400 to 700 nm": 9.6, "700 to 1350 nm": 1.8}, "mean_interband_ε2_from_800_to_2500_nm": 93}, "structure": {"cell": {"a": 2.753, "c": 33.761}, "sites": [["Ru", "3a", 0, 0, 0], ["Pd", "6c", 0, 0, 0.1331], ["Pt", "6c", 0, 0, 0.3976]], "relaxed_in": "r²SCAN", "starting_structure": "a calculated one from the Alexandria database"}, "ground_state": {"method": "r²SCAN", "program": "dft", "energy_above_hull_meV_per_atom": 52, "magnetic_order": "none"}, "notes_on_the_results": {"notes": ["The free electrons' plasma energy is 6.24 eV (6.7 across c and 5.1 along c). The plasmon is given for light polarised across c, where the crystal conducts best. That polarisation's ε₁ first rises through zero at 8.36 eV, but with an ε₂ of 2.7 that is too damped to count as a plasmon. With such a loss a zero counts only if its width is under a fifth of its energy, and this one's width is more than that energy. That polarisation has no plasmon up to 24 eV.", "For light polarised across c, the ε₂ of the transitions between bands is already over 1 at 0.3 eV, the lowest energy that is looked at, so no onset is given.", "At 633 nm, depending on the polarisation, it reflects 78% across c and 80% along c, a contrast of 2 points.", "The absorption of a small sphere of it in water has no strong, clear peak between 0.5 and 5 eV, but rises to 98 μm² per μm³ by 5 eV. The sphere's plasmon needs ε₁ near −3.5 and a small ε₂."]}, "run_times": {"this_property": ["r²SCAN single point with independent-particle optics (5 atoms, 1,024 k-points, 97 bands, k·p interpolation between the k-points): 2.5 min on 4 vCPUs (Intel Xeon)."]}}